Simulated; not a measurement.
{"fragment": "SiH3SiH2", "formula": "Si2H5", "covered_by": "Cl*, 8 in the cell, or 7.2 a nm²", "face": "Mo(321)", "about": "Part of a network of reactions for the thermal atomic layer deposition of Mo on itself. The slab was cut from the crystal at rev-vdW-DF2's lattice (a = 3.149 Å), and is 8.2 Å thick, with its lowest 45% of atoms held. It has narrow (110) terraces, between close-packed steps. In rev-vdW-DF2's tests of this slab with Cl, CO and an adatom, a finer k-mesh than the energies' moved an energy of adsorption by up to 0.02 eV (0.9%), a wider cell (where the site was the same) by 0.010 eV (0.5%), and more held layers by 0.007 eV (0.4%), where the percentages are of those energies' mean size.", "method": "Plane-wave PAW DFT in our DFT code. rev-vdW-DF2 made the structures and vibrations, from starts that learned potentials proposed, and r²SCAN+rVV10, optB88-vdW and RPBE are single points on those structures. optB88-vdW is close kin to rev-vdW-DF2, so their agreement shows little. RPBE has no dispersion, so it binds large fragments too weakly, to the slab and to each other. A star marks what is adsorbed. Energies are electronic, with no zero-point energy unless they say so. PET-MAD ran with D3 dispersion. The slab is Mo66, with its lowest 30 atoms held, in a cell of 1.11 nm² by 25 Å, with a dipole correction. Its k-mesh is 2×2 shifted for structures and 3×3 for energies, which are extrapolated from a Gaussian smearing of 0.2 eV. Each energy had a search for lower electronic states. rev-vdW-DF2's also tested for a magnet, and the other methods have spin only where it found one. In a bond or a structure the slab's atoms are marked (s) and the layer's (l), and z is from the slab's highest atom under the layer alone. Atoms count as bonded within 1.22 times the sum of their covalent radii plus 0.1 Å, and hollows of different stacking aren't told apart. Wavenumbers are with the slab held still, so by the reduced mass the stretch of a bond to one of its atoms is too low, by up to about half where that atom is much the lighter. The layer is held still too, so the stretch of a heavy atom's bond to one of its light atoms can be several times too low. The layer's copies are spectators, and whatever the equation names is added to them. Every structure has that same count, which stay whole on the slab but are arranged anew, and its energy is taken against the layer alone, as its own search arranged it, which needn't be the lowest way. What is added can squeeze the spectators into the rest of a small cell, which can cost more than on a wide face at this coverage. Only a metal atom that is added, bare or in a complex, may bond to spectators, and not if one of its ligands is their like. Any other bond to one counts as another species, and so as another step. Whether such a layer would form, or last at a process's temperature, isn't tested here.", "the_layer_alone_in_rev-vdW-DF2": {"copies_by_their_bonds": {"Cl to 2 Mo": 5, "Cl to 3 Mo": 3}}, "known_errors": ["Against 9 binding energies of H, O and small molecules on Ru, Rh and Ir, derived from measurements, the mean absolute error was 0.33 eV (29% of the mean size) in rev-vdW-DF2, 0.49 (43%) in r²SCAN+rVV10, 0.33 (29%) in optB88-vdW and 0.29 (25%) in RPBE. In rev-vdW-DF2, all of them were too strong. RPBE's error is mostly that of NH₃ and two alkanes, which it binds too weakly or not at all. In rev-vdW-DF2, 7 differences between them of over 0.2 eV (0.61 on average) were 25% off, and 100% had the right sign. So rev-vdW-DF2 missed our pass mark (0.2 eV and 25%, with differences under 50% off and 85% right in sign). Trends between faces are barely tested. No measured case had a halogen, a precursor or a large ligand, or was on Mo or a compound.", "That check is of clean faces. Among spectators only two values were checked, water's binding among O on Ru and CO's barrier to burning among O on Rh (with 0.44 of a layer, against the measured 0.5), and the mean absolute error was 0.18 eV (20% of the mean size) in rev-vdW-DF2, 0.33 (37%) in r²SCAN+rVV10, 0.18 (21%) in optB88-vdW and 0.27 (30%) in RPBE. These are too few for a pass.", "A lower arrangement may exist. A fragment that is no step's reactant has seldom had such a start.", "Of 161 random states and tops on covered faces, a search twice as long from another seed found one lower by over 0.1 eV for 29 (18%), by 1.12 eV at most, and only a higher one for 25. It found one for 1 of the 2 that had none.", "In 14 random cases with no spin in the narrower cells, VASP's r²SCAN+rVV10 gave the saddles' heights over their two ends within 0.008 eV of this program's on average (1.0% of their mean size), and 0.04 eV at worst."], "search": "The learned potential PET-MAD relaxed 68 starts, and then 80 changes to the lowest. One more had DFT's state on the clean face, held while the spectators settled. Some were set aside, as it broke up (29 starts); it bonded to a spectator (12 starts). Another learned potential relaxed the lowest again. DFT relaxed 5 of the proposed structures.", "reaction": "2 SiH4(g) → SiH3SiH2* + 1.5 H2(g)", "its_energy_eV": {"covered": {"rev-vdW-DF2": -1.73, "r²SCAN+rVV10": -2.01, "optB88-vdW": -1.29, "RPBE": -0.05, "range": "1.96 eV, 154% of their mean size (0.72 eV without RPBE)", "signs": "agree"}}, "in_rev-vdW-DF2": {"bonded": "Si to 6 Mo; H to 1 Mo (×2); Si to 2 Mo", "bonded_on_the_clean_face": "Si to 3 Mo (×2); H to 1 Mo (×3)", "bonds_to_the_slab_Å": {"Si1–Mo(s)": [2.53, 2.57, 2.65, 2.99, 2.99, 3.06], "H3–Mo(s)": [1.83], "Si4–Mo(s)": [2.54, 2.71], "H7–Mo(s)": [1.89]}, "own_bonds_Å": {"Si1–H2": 1.5, "Si1–H3": 1.7, "Si1–Si4": 2.76, "Si4–H5": 1.5, "Si4–H6": 1.5, "Si4–H7": 1.6}, "bader_charge_e": -0.54, "bader_charges_e": {"Si1": 0.77, "H2": -0.61, "H3": -0.52, "Si4": 1.64, "H5": -0.62, "H6": -0.63, "H7": -0.57}, "work_function_eV": {"the_layer_alone": 5.08, "with_it": 4.87}, "wavenumbers_cm-1": "126 178 202 254 278 304 442 483 499 599 626 715 770 928 1132 1293 1517 1580 2067 2102 2107", "to_the_nearest_spectators_Å": ["H7–Cl(l) 2.59", "Si1–Cl(l) 3.27", "H3–Cl(l) 3.30"]}, "doubts": ["Some of these results are doubtful; see the notes after them."], "notes_on_the_results": {"doubts": ["In rev-vdW-DF2 2 of 5 starts of SiH3SiH2* didn't stay as they were. The lowest of those became SiH3SiH* + H*, 0.55 eV below the given state, which may be short-lived.", "In rev-vdW-DF2 4 of 6 starts of SiH3SiH2* on the clean face didn't stay as they were. The lowest of those became 2 SiH2* + H*, 0.03 eV below the given state, which may be short-lived."]}, "run_times": ["a search for a fragment's layers with the learned potential PET-MAD (84 atoms): 1,745 s on 16 vCPUs (AMD EPYC).", "anneals by molecular dynamics, and relaxations with a learned potential, and not DFT (74 atoms): 164 s on one shared H100.", "relaxations with a learned potential, and not DFT, 2 runs (74 to 81 atoms): 1 s each on one shared H100.", "rev-vdW-DF2 relaxation of a slab in our DFT code, 10 runs (74 to 81 atoms): 84 to 377 s each on 16 vCPUs (AMD EPYC, Intel Xeon).", "rev-vdW-DF2 single point on a slab in our DFT code, with a search for lower electronic states, 3 runs (74 to 81 atoms): 23 to 610 s each on 16 vCPUs (AMD EPYC, Intel Xeon).", "a search for a fragment's poses with the learned potential PET-MAD (73 atoms): 167 s on 16 vCPUs (Intel Xeon).", "a search for a fragment's poses among spectators with the learned potential PET-MAD (81 atoms): 457 s on 16 vCPUs (Intel Xeon).", "a search for spectators' places around a held fragment with the learned potential PET-MAD (81 atoms): 112 s on 16 vCPUs (AMD EPYC).", "r²SCAN+rVV10 single point on a slab in our DFT code, with a search for lower electronic states, 2 runs (74 to 81 atoms): 177 to 201 s each on 16 vCPUs (AMD EPYC).", "optB88-vdW single point on a slab in our DFT code, with a search for lower electronic states, 2 runs (74 to 81 atoms): 66 to 78 s each on 16 vCPUs (AMD EPYC, Intel Xeon).", "RPBE single point on a slab in our DFT code, with a search for lower electronic states, 2 runs (74 to 81 atoms): 47 to 65 s each on 16 vCPUs (AMD EPYC).", "rev-vdW-DF2 force constants of an adsorbate by finite differences in our DFT code, 2 runs (81 atoms): 664 to 675 s each on 16 vCPUs (Intel Xeon)."]}